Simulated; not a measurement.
{"formula": "C9H8O4S", "space_group": "P-1", "property": "point defect", "of": {"defect": "F on O's site", "site": ["O", "2i", 0.2356, 0.6136, 0.8922]}, "method": {"name": "r²SCAN+rVV10 supercell at one k-point, searched from several starting structures in PBEsol, relaxed in VASP, given its energies by single points in our DFT code, corrected for its size, and set against HSE06's band edges", "program": "VASP 6.6.1 for the supercells' structures, with our DFT code for their energies, our DFT code for the band edges and the permittivity, and pydefect 0.10.1 for the correction", "known_error": "Twenty donors' levels were 0.15 eV from measured ones on average, but the seven deeper than 0.1 eV were 0.4 off and the worst 1.4; formation energies were 0.5 eV off for Schottky and Frenkel pairs, nearly all in halides, and a like calculation of neutral oxygen vacancies was 0.8 eV off. All those tests but the oxygen vacancies' had VASP's energies for the supercells, and not our DFT code's. The cells weren't relaxed again in our DFT code, which would usually change the energies only slightly. A capture's relaxation and emission peak are more sensitive to that."}, "notes": ["Charges from +1 to −3 were calculated, in a supercell of 88 atoms whose images lie 9.5 Å apart. There, at one mean-value k-point, away from Γ, VASP relaxed 25 defect structures with PBEsol, and then, with r²SCAN+rVV10, the best at each charge that the defect held. A relaxation stops, often at its first step in the second functional, once it is predicted to gain under 4 meV more in the first or 8 meV in the second, and that gain is counted. One that runs out of steps may have up to 50 meV left. The size correction (after Kumagai and Oba) uses a static permittivity of 2.8 to 4.5 by axis. Of three sites it is on the one that is lowest at a charge of +1, by 0.44 and 0.47 eV in PBEsol. Its other charges were started only there, and on another site its levels may differ. Of the four sites that O has, only three were calculated.", "The remaining notes are on the crystal's structure and ground state.", "In a crystal of molecules, the gap in r²SCAN+rVV10 was typically 35 to 45% narrower than by G₀W₀ in our tests."], "caution": "Some of these results are doubtful; see the notes after them.", "values": {"host_band_gap_eV": 3.33, "stable_charges": [1, -1], "transition_levels": [{"charges": "+1/-1", "above_valence_band_eV": 1.58, "below_conduction_band_eV": 1.75}], "formation_energy_with_fermi_level_at_valence_band_top_eV": {"+1": 0.66, "0": 2.57, "-1": 3.82, "-2": 7.63}, "formation_energy_with_fermi_level_in_mid_gap_eV": 2.15, "growth_for_these_energies": {"chemical_potentials_from_elements_at_0_K_eV": {"F": -3.05, "O": -2.08}, "in_equilibrium_with": ["the phases into which the crystal would decompose, in its place", "elemental C", "solid H₂O from the Materials Project", "solid CO₂ from the Materials Project", "solid (H₃O)F from the Materials Project"]}, "capture_of_a_carrier": {"charge_before": 0, "captures": "hole", "zero_phonon_line_eV": 1.92, "relaxation_energy_eV": 0.21, "mean_phonon_energy_meV": 137, "huang_rhys_factor": null, "classical_barrier_to_nonradiative_capture_eV": null, "emission_peak_if_radiative_eV": 1.71, "emission_width_at_300_K_eV": 0.4}}, "structure": {"cell": {"a": 4.93, "b": 9.193, "c": 10.487, "alpha": 69.69, "beta": 80.23, "gamma": 78.25}, "sites": [["C", "2i", 0.0872, 0.4215, 0.276], ["C", "2i", 0.0892, 0.2974, 0.7901], ["C", "2i", 0.0874, 0.7147, 0.2957], ["C", "2i", 0.0865, 0.4475, 0.8001], ["C", "2i", 0.2469, 0.9794, 0.8264], ["C", "2i", 0.2593, 0.4361, 0.3607], ["C", "2i", 0.2587, 0.584, 0.369], ["C", "2i", 0.2612, 0.4692, 0.8898], ["C", "2i", 0.3555, 0.9956, 0.6797], ["H", "2i", 0.0314, 0.9586, 0.8485], ["H", "2i", 0.0823, 0.3081, 0.2672], ["H", "2i", 0.102, 0.8265, 0.3043], ["H", "2i", 0.3718, 0.8754, 0.8904], ["H", "2i", 0.3023, 0.9407, 0.5266], ["H", "2i", 0.3931, 0.3339, 0.4188], ["H", "2i", 0.3944, 0.6006, 0.4322], ["H", "2i", 0.3697, 0.6166, 0.9539], ["O", "2i", 0.2136, 0.933, 0.6228], ["O", "2i", 0.2356, 0.6136, 0.8922], ["O", "2i", 0.4204, 0.3594, 0.9597], ["O", "2i", 0.4394, 0.9419, 0.3789], ["S", "2i", 0.307, 0.1321, 0.884]], "relaxed_in": "r²SCAN+rVV10", "starting_structure": "a measured one from the Crystallography Open Database"}, "ground_state": {"method": "r²SCAN+rVV10", "program": "our DFT code", "energy_above_hull_meV_per_atom": 179, "magnetic_order": "none"}, "notes_on_the_results": {"notes": ["Aligned by the mean electrostatic potential, HSE06's valence-band top lies 0.36 eV below r²SCAN+rVV10's, and its conduction-band bottom 0.39 eV above r²SCAN+rVV10's, whose gap is 2.59 eV with the supercell's settings. Unless it is said below, a deep level stays put while those edges move, so its depth changes by that edge's shift.", "The formation energies and levels are from single points in our DFT code with r²SCAN+rVV10, at the same k-point, on the structures that VASP relaxed: the perfect cell's and the defect's at charges of +1, 0, −1, −2 and −3. The elements' energies are our DFT code's too, as the chemical potentials are. The structures, the spins, the orbitals that decide which states count and the relaxation that follows a capture are VASP's. So are r²SCAN's own gap and band edges above.", "The level (+1/−1) takes more than one electron at once (negative U), and there the charge 0 lies 0.34 eV higher.", "At a charge of +1, it has 1 C at 1.40 Å and 1 H at 1.68 Å, where O had 1 H at 1.01 Å and 1 C at 1.32 Å. At a charge of −1, it has 1 H at 1.03 Å, where O had 1 H at 1.01 Å (of which 1 H is now 3.02 Å away), and lies 2.8 Å off the site, and 2 H atoms have moved 1.1 to 1.2 Å off their sites.", "By these energies the crystal can't form from H₂ and O₂ at 1000 K and 1 bar (−0.71 eV for H and −1.10 eV for O), so, of the growths that its competing phases allow, the one that needs the least of those gases is taken, whether or not it is the best. These energies put the crystal 179 meV per atom above its competing phases of other formulas, so it is taken as level with them, which narrows the chemical potentials' range or fixes them.", "At a charge of 0 the defect can capture a hole from the valence-band top, which frees 1.92 eV. The atoms then move, by 1.5 amu^½ Å in mass-weighted distance, and give 0.21 eV to phonons, so the emission peaks at 1.71 eV. Of that relaxation, 0.08 eV is the correction for the cell's size, mostly for the ions' polarisation beyond it. The motion and its forces are only those within the cell. By the forces that set off that motion, the phonons' mean energy is 137 meV. That makes the band 0.40 eV wide at half its height in the cold, and 0.40 eV at 300 K. The classical barrier to capture and the Huang–Rhys factor are too sensitive to the small forces that were left on the initial structure to be given. Any error in HSE06's gap passes into these energies. This capture is at the level (+1/0), 1.92 eV above the valence-band top and 1.42 eV below the conduction-band bottom. That isn't among the levels above, since the state at a charge of 0 misses being stable by 0.34 eV where it comes nearest. In that state, with one unpaired electron and 54% of the atoms' spin on six C, it has 1 C at 1.42 Å and 1 H at 1.67 Å, where O had 1 H at 1.01 Å and 1 C at 1.32 Å. Stiff modes rule the phonons' mean energy, and far softer ones the atoms' motion, so a Huang–Rhys factor made from that energy couldn't be trusted. In our tests in GaN, this method's emission peaks were 0.15 to 0.9 eV too low.", "At a charge of +1 and −3 at least one starting structure didn't settle, or rearranged the whole cell, and is left out.", "No growth is in equilibrium with so unstable a crystal. Its own atoms' chemical potentials are on average 0.18 eV higher than those that are used, and one element's may be many times that, which would shift the formation energies, but not the levels.", "The size correction reaches 1.6 eV, so the energy at a charge of −2 is less sure. At a charge of −1 it has moved so far that it is really an interstitial beside a vacancy. Only the nearest neighbours are listed, so longer bonds may be left out. HSE06 often makes so wide a gap too narrow, by a few tenths of an eV or, in the widest, by over 2 eV, so levels may lie further from one edge or both than is given, and one just inside the true gap may be missed. The edges' error also passes into the formation energies of charged states, and of those with a shallow or localised carrier.", "At one or more charges, the potentials at the distant atoms, on which the correction for the supercell's size is aligned, disagree among themselves. So that correction is unusually uncertain there, and the values that it's likeliest to spoil aren't given.", "The remaining notes are on the crystal's structure and ground state.", "Its volume ends 7% smaller than in the measured structure from which it began. The calculation leaves out thermal and zero-point expansion."]}, "run_times": {"this_property": ["Our DFT code, r²SCAN single point, 2 runs (44 atoms): 6 s (24 k-points) and 16 s (96 k-points) on 16 vCPUs (AMD EPYC).", "Our DFT code, r²SCAN single point with band energies, 4 runs (44 atoms): from 10 s (54 k-points, bands at 4 k-points) to 16 s (24 k-points, bands at 46 k-points) on 16 vCPUs, summing to 53 s.", "Our DFT code, HSE06 single point with band energies (44 atoms, 30 k-points, bands at 2 k-points): 2.8 min on 32 vCPUs (Intel Xeon).", "Our DFT code, r²SCAN DFPT Γ-point phonons, permittivity and Born charges with their ground state (44 atoms, 36 k-points, further k-points of its own for the field's response): 2.4 min on 16 vCPUs (Intel Xeon).", "pydefect, finite-size charge corrections, 33 runs: 2 to 4 s each on 4 vCPUs, summing to 81 s.", "Our DFT code, r²SCAN+rVV10 single point, 6 runs (88 atoms, 1 k-point): from 12 s to 25 s (spin-polarised, charged cell) on 4 vCPUs (Intel Xeon), summing to 99 s.", "Our DFT code, r²SCAN+rVV10 single point with band energies (44 atoms, 54 k-points, bands at 4 k-points): 45 s on 4 vCPUs (Intel Xeon).", "Its runs, timed or not, include those on the perfect crystal, and any on an element, but not those behind its hull of competing phases."]}}